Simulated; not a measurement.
{"property": "core-level binding energies and their shifts (XPS)", "surface": "bare GaAs(110)", "species": "What this step leaves on the surface.", "step": "Dissociative adsorption, on bare GaAs(110): SiH₃(NiPr₂) dissociates at its bond to NiPr₂", "equation": "SiH₃(NiPr₂) → SiH₃* + NiPr₂*", "notation": "A star marks what is bound to the surface. NiPr₂ is diisopropylamido.", "molecules": ["SiH₃(NiPr₂), (diisopropylamino)silane (DIPAS)"], "structure_from": "r²SCAN+rVV10 in our DFT code relaxed it, after a search with a learned potential. In that functional the step's energy is -0.44 eV, where a negative one is downhill. That doesn't show that the step occurs, and the product may have lower forms.", "series": ["Core levels after a step on several surfaces: SiH₃(NiPr₂) dissociates at its bond to NiPr₂, changing the surface"], "slab": "The slab was cut from the bulk crystal, with 5 atomic layers and a bare, relaxed back. The lowest 2 are held. Here its cell has 30 Ga, 30 As, Si, 17 H, 6 C and N in all, on 1.35 nm², which makes 0.74 of the added species per nm².", "definition": "A binding energy is the energy that takes one electron out of that atom's core shell, with the other electrons relaxed and the nuclei held, as in the main line of an X-ray photoelectron spectrum (XPS). It counts from the clean face's vacuum level, with the substrate's own lines held where they are on the clean face, as spectra are aligned in practice. A measured spectrum counts from the sample's Fermi level, and so lies several eV lower, so it's the distances between the lines here, the substrate's included, that compare with one. A shift is this line less the other, so that a positive one is a higher binding energy. Its initial-state part is the change in the depth of the shell's Kohn–Sham level without a hole, and its final-state part is the rest, which is negative where the hole is better screened. Satellites, multiplets and vibrations are left out.", "method": "Plane-wave PAW DFT in VASP 6.6.1, in r²SCAN, HSE06 and PBEsol, all on that one structure, with a cutoff of 450 eV, real-space projectors, Gaussian smearing of 0.05 eV, a shifted 2×2 mesh, and the Coulomb kernel cut off across the vacuum. The PAW files are Ga_d, As_GW, Si_GW, H, C and N_GW. Each energy is the difference of two self-consistent total energies, with and without the hole (ΔSCF). The hole is spherical and has no spin, and the rest of the core is frozen. The runs have no spin. The electron leaves the slab. Our own classical correction turns the thin slab, with a hole in every cell, into a thick solid with one hole. It treats the hole as a charge in a layered dielectric (after Komsa and Pasquarello, Phys. Rev. Lett. 110, 095505, 2013), whose permittivity is the slab's own answer to a field in r²SCAN. With a hole the bands' fillings are held, with few or no empty bands, so VASP's warnings of too few bands and of their order are expected. The energy is minimised until a step gains under 3 meV, or for at most 16 steps (twice, if those still gain over 30), in PBEsol from the ground state's orbitals, and then in each other functional from the last one's. That aims at the state which grows out of the ground state, though where the hole pulls an empty level down, electrons can drift into it. HSE06 took one point of that mesh, plus r²SCAN's change from there to the whole mesh. Charges are Bader's, from critic2, and count the hole's own. They're only a rough guide to a shift, since a hole makes its atom's basin swell, and the border between two atoms of one element moves easily. So a species' gain of Bader electrons overstates what the hole draws from the slab, most of all where its atom is bonded to the surface. A bond here is a distance within about 0.4 Å of the sum of two covalent radii. For H that is 0.3 Å, so a line's fragment may be named without an H that bridges to the surface.", "scale": "The calculation gives only differences, so each functional is made to match one measured line of each element, which no shift depends on: Si 2p3/2 at 107.1 eV in SiH4 gas (our estimate from the 107.3 eV that Ozaki et al., 2016 give for Si 2p, which we take for the doublet's centre); N 1s at 405.52 eV in NH3 gas (as given by Jana and Herbert, 2023); C 1s at 290.84 eV in CH4 gas (as given by Wang and Chong, 2025); Ga 2p3/2 at 1116.4 eV from the Fermi level in gallium (as given by the X-Ray Data Booklet), with HSE06 made to match r²SCAN on GaMe3 gas instead; As 3d5/2 at 41.7 eV from the Fermi level in arsenic (as given by the X-Ray Data Booklet), with HSE06 made to match r²SCAN on AsH3 gas instead. ", "known_errors": "Our lab check was on bare and ended faces of Si, Ge, diamond and SiC, small organic molecules on Si and Ge, and bare III–V faces. r²SCAN missed 31 measured shifts between two lines of one element in one sample by 0.12 eV on average, or 25% of their mean size (HSE06 by 0.12 eV and PBEsol by 0.14 eV), and by 0.6 at most, and had the right sign in 24 of the 25 of 0.2 eV or more. It missed 6 distances between lines of unlike elements by 0.17 eV on average, or 0.06% (HSE06 by 0.16 eV and PBEsol by 0.24 eV), and by 0.3 at most. In a change of those from one species or surface to another it missed by 0.23 eV, or 25% of the changes' mean size. That met our own marks. It had no case like this one, with such a species on this sort of substrate, so these values' errors may be larger. The scale of Ga and As is set in a metallic crystal, and carries over to other materials less well. On such scales r²SCAN's binding energies of gases were off from measurements by -0.1 to +0.1 eV for Sn, -1.2 to -0.3 eV for Ti, -1.1 to -0.3 eV for Cr, +0.3 to +0.4 eV for Fe and +0.2 to +0.9 eV for Co (at most 0.3%), and no other element was tested. A distance between such a line and another element's has that error too, and shifts between like compounds should be surer. On the molecules by which we chose the PAW files, r²SCAN's shifts differed on average from those of all-electron PySCF, whose whole core relaxes, by 0.18 eV for Si (7%; 6 molecules; 0.11 eV in the final-state part alone), 0.04 eV for N (1%; 8 molecules; 0.02 eV in the final-state part alone), 0.05 eV for C (1%; 10 molecules; 0.03 eV in the final-state part alone), 0.04 eV for Ga (2%; 4 molecules; 0.29 eV in the final-state part alone) and 0.07 eV for As (3%; 3 molecules; 0.03 eV in the final-state part alone). In tests on a few insulators and semiconductors, a line moved by 0.03 eV on average and 0.16 at most with the holes twice as far apart, at the same coverage (21 holes, in PBEsol); by 0.03 eV on average and 0.10 at most with a thicker slab (9 holes, in PBEsol); by 0.01 eV on average and 0.08 at most with a finer k-mesh (15 holes, in PBEsol); by 0.03 eV on average and 0.13 at most with a cutoff of 600 eV and exact projectors (9 holes, in r²SCAN). Between our thin slabs of one compound, the distance of the substrate's own lines from each other varies by up to about 0.4 eV (0.7 in SrTiO₃). No shift of a surface species from a free molecule was checked against measurements, and such a one also has the error of the face's vacuum level. The lines are for this coverage, and include the field of the species in the other cells. In three PBEsol tests outside metals, a quarter of the coverage moved a line by 0.14 to 0.37 eV, or 14 to 27% of the species' change to the vacuum level. A line also depends on its structure: bonds 0.02 Å shorter moved one molecule's Hf 4f by 0.22 eV.", "substrate": {"about": "Its own lines are of a hole on one atom near the clean slab's middle, which is only 4 Å under its outermost atoms, moved by their initial-state shifts to the mean of that element's atoms there.", "binding_energy_eV": {"Ga 2p3/2": {"r²SCAN": 1121.82, "HSE06": 1121.84, "PBEsol": 1121.66}, "As 3d5/2": {"r²SCAN": 45.7, "HSE06": 45.74, "PBEsol": 45.76}}, "electronic_permittivity_in_the_slab's_middle_in_r²SCAN": 12.0, "change_of_the_vacuum_level_from_the_clean_face's_in_r²SCAN_eV": -0.31}, "lines": [{"line": "Si 2p3/2", "atom": "Si1", "which_is": "Si in SiH3, bonded to 3 H, and to As of the surface", "atoms_like_it_with_itself": 1, "bond_lengths_ang": {"H": [1.48, 1.49, 1.49], "surface As": [2.35]}, "height_over_the_clean_face's_outermost_heavy_atom_ang": 1.3, "binding_energy_eV": {"r²SCAN": 105.45, "HSE06": 105.46, "PBEsol": 105.34}, "shifts": [{"from": "free SiH3(NiPr2)'s Si bonded to 3 H and N", "eV": {"r²SCAN": -0.96, "HSE06": -0.98, "PBEsol": -1.04}, "initial-state_part_in_r²SCAN_eV": 1.29, "final-state_part_in_r²SCAN_eV": -2.25}], "in_r²SCAN": {"bader_charge_without_and_with_the_hole_e": [2.33, 1.16], "species'_gain_of_bader_electrons_with_the_hole": 0.9, "correction_for_the_hole's_images_already_included_eV": 2.35}}, {"line": "N 1s", "atom": "N2", "which_is": "N in C6H14N, bonded to 2 C, and to Ga of the surface", "atoms_like_it_with_itself": 1, "bond_lengths_ang": {"C": [1.46, 1.47], "surface Ga": [1.86]}, "height_over_the_clean_face's_outermost_heavy_atom_ang": 1.7, "binding_energy_eV": {"r²SCAN": 401.76, "HSE06": 401.75, "PBEsol": 401.97}, "shifts": [{"from": "free SiH3(NiPr2)'s N bonded to 2 C and Si", "eV": {"r²SCAN": -1.87, "HSE06": -1.92, "PBEsol": -1.84}, "initial-state_part_in_r²SCAN_eV": 0.27, "final-state_part_in_r²SCAN_eV": -2.14}], "in_r²SCAN": {"bader_charge_without_and_with_the_hole_e": [-1.26, -1.19], "species'_gain_of_bader_electrons_with_the_hole": 0.35, "correction_for_the_hole's_images_already_included_eV": 2.49}}, {"line": "C 1s", "atom": "C3", "which_is": "C in C6H14N, bonded to H, N and 2 C", "atoms_like_it_with_itself": 2, "bond_lengths_ang": {"H": [1.1], "N": [1.46], "C": [1.53, 1.53]}, "height_over_the_clean_face's_outermost_heavy_atom_ang": 2.1, "binding_energy_eV": {"r²SCAN": 289.79, "HSE06": 289.78, "PBEsol": 289.85}, "shifts": [{"from": "free SiH3(NiPr2)'s C bonded to H, N and 2 C", "eV": {"r²SCAN": -1.57, "HSE06": -1.62, "PBEsol": -1.58}, "initial-state_part_in_r²SCAN_eV": 0.06, "final-state_part_in_r²SCAN_eV": -1.63}], "in_r²SCAN": {"bader_charge_without_and_with_the_hole_e": [0.4, -0.7], "species'_gain_of_bader_electrons_with_the_hole": 0.22, "correction_for_the_hole's_images_already_included_eV": 2.57}}, {"line": "C 1s", "atom": "C4", "which_is": "C in C6H14N, bonded to 3 H and C", "atoms_like_it_with_itself": 4, "bond_lengths_ang": {"H": [1.09, 1.09, 1.09], "C": [1.53]}, "height_over_the_clean_face's_outermost_heavy_atom_ang": 3.3, "binding_energy_eV": {"r²SCAN": 288.98, "HSE06": 288.95, "PBEsol": 289.0}, "shifts": [{"from": "free SiH3(NiPr2)'s C bonded to 3 H and C", "eV": {"r²SCAN": -1.32, "HSE06": -1.36, "PBEsol": -1.33}, "initial-state_part_in_r²SCAN_eV": 0.14, "final-state_part_in_r²SCAN_eV": -1.46}], "in_r²SCAN": {"bader_charge_without_and_with_the_hole_e": [-0.01, -1.09], "species'_gain_of_bader_electrons_with_the_hole": 0.21, "range_of_the_like_atoms'_initial-state_shifts_from_this_one_eV": [-0.08, 0.1], "correction_for_the_hole's_images_already_included_eV": 2.76}}, {"line": "Ga 2p3/2", "atom": "Ga5", "which_is": "surface Ga bonded to 3 As, and to N of the species", "atoms_like_it_with_itself": 1, "bond_lengths_ang": {"As": [2.43, 2.55, 2.62], "species N": [1.86]}, "height_over_the_clean_face's_outermost_heavy_atom_ang": 0.1, "binding_energy_eV": {"r²SCAN": 1121.61, "HSE06": 1121.64, "PBEsol": 1121.46}, "shifts": [{"from": "the substrate's own line", "eV": {"r²SCAN": -0.21, "HSE06": -0.19, "PBEsol": -0.19}, "initial-state_part_in_r²SCAN_eV": -0.55, "final-state_part_in_r²SCAN_eV": 0.34}], "in_r²SCAN": {"bader_charge_without_and_with_the_hole_e": [1.02, 1.03], "correction_for_the_hole's_images_already_included_eV": 2.25}}, {"line": "As 3d5/2", "atom": "As6", "which_is": "surface As bonded to 3 Ga, and to Si of the species", "atoms_like_it_with_itself": 1, "bond_lengths_ang": {"Ga": [2.43, 2.47, 2.62], "species Si": [2.35]}, "height_over_the_clean_face's_outermost_heavy_atom_ang": -0.3, "binding_energy_eV": {"r²SCAN": 46.02, "HSE06": 46.07, "PBEsol": 46.05}, "shifts": [{"from": "the substrate's own line", "eV": {"r²SCAN": 0.33, "HSE06": 0.34, "PBEsol": 0.29}, "initial-state_part_in_r²SCAN_eV": 0.1, "final-state_part_in_r²SCAN_eV": 0.23}], "in_r²SCAN": {"bader_charge_without_and_with_the_hole_e": [-0.92, -0.94], "correction_for_the_hole's_images_already_included_eV": 2.22}}], "agreement_of_the_functionals": {"shifts_whose_sign_they_agree_on": 6, "shifts_whose_sign_they_disagree_on": 0, "their_mean_span": "0.05 eV, or 5% of the shifts' mean size"}, "clean_face's_top_atoms'_binding_energies_in_r²SCAN_eV": ["As bonded to 3 Ga, 0.0 Å deep: 45.49", "Ga bonded to 3 As, 0.7 Å deep: 1122.11"], "structure": {"about": "In Å, with z along the outward normal. The atoms with lines are numbered, and the rest of the species and the slab's nearest atoms follow.", "cell_ang": [[11.98, 0.0, 0.0], [0.0, 11.295, 0.0], [0.0, 0.0, 23.0]], "atoms": ["Si1 0.00 0.00 0.00", "N2 2.41 -3.72 0.44", "C3 1.26 -4.57 0.75", "C4 3.01 -1.83 1.98", "Ga5 2.59 -2.98 -1.25", "As6 0.34 -1.68 -1.60", "H -1.12 0.90 -0.41", "H 1.24 0.81 0.08", "H -0.31 -0.56 1.34", "C 0.17 -3.86 1.58", "C 1.66 -5.88 1.44", "C 3.20 -3.30 1.61", "C 4.67 -3.68 1.49", "H 0.54 -3.61 2.58", "H -0.15 -2.94 1.09", "H -0.69 -4.52 1.70", "H 0.80 -4.84 -0.21", "H 2.04 -5.70 2.44", "H 2.42 -6.40 0.86", "H 0.79 -6.53 1.53", "H 2.80 -3.88 2.46", "H 5.16 -3.09 0.72", "H 4.77 -4.74 1.23", "H 5.20 -3.50 2.43", "H 1.96 -1.60 2.12", "H 3.54 -1.60 2.92", "H 3.42 -1.17 1.21", "Ga -1.84 -2.68 -1.98", "As 4.37 -1.33 -1.35", "Ga 0.29 -0.24 -3.61", "As 2.29 -4.40 -3.34", "Ga -1.75 2.91 -2.02", "As 0.24 4.07 -1.36", "Ga 6.28 -2.62 -1.97", "As 4.27 4.13 -1.30", "Ga 2.28 2.94 -1.99", "As -1.74 1.13 -3.61", "Ga 0.34 5.40 -3.43", "As -3.73 -1.42 -1.28"]}, "run_times": ["the ground state of a slab in VASP, in PBEsol and then r²SCAN, with its answer to a field (85 atoms): 2,117 s on 16 vCPUs (AMD EPYC).", "the ground state of a slab in VASP, in PBEsol and then r²SCAN and then HSE06 (85 atoms): 2,961 s on 16 vCPUs (AMD EPYC).", "a core hole of a slab in VASP, in PBEsol and then r²SCAN, 6 runs (85 atoms): 368 to 703 s each on 16 vCPUs (AMD EPYC, Intel Xeon).", "a core hole of a slab in VASP, in PBEsol and then r²SCAN and then HSE06, 6 runs (85 atoms): 965 to 1,165 s each on 16 vCPUs (AMD EPYC, Intel Xeon)."]}